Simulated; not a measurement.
{"formula": "Y2ZrCu4Si4", "space_group": "Immm", "property": "electric field gradients and quadrupole couplings", "method": {"name": "r²SCAN", "program": "dft", "known_error": "In our tests on 74 crystals, 83 quadrupole couplings of various elements lay typically 10% from the measured ones, and within 25% four times in five, though small ones can be far off."}, "notes": ["The gradients are for atoms at rest. Vzz is the tensor's principal value of largest size. A coupling is the size of eQVzz/h, for the isotope's tabulated quadrupole moment Q (Stone, IAEA, INDC(NDS)-0833, 2021). A site's number counts its element's sites in the structure's order."], "caution": "Some of these results are doubtful; see the notes after them.", "values": {"sites": {"Y": {"Vzz_1e21_V_per_m2": 2.44, "asymmetry": 0.35}, "Zr": {"Vzz_1e21_V_per_m2": 4.27, "asymmetry": 0.7, "isotope": "91Zr", "quadrupole_coupling_size_MHz": 18.2, "highest_NQR_line_MHz": 5.06}, "Cu": {"Vzz_1e21_V_per_m2": -2.48, "asymmetry": 0.15, "Vzz_axis": "at 56° to its shortest bond (to Si)", "isotope": "63Cu", "quadrupole_coupling_size_MHz": 13.2, "highest_NQR_line_MHz": 6.61}, "Si1": {"Vzz_1e21_V_per_m2": 2.54, "asymmetry": 0.29}, "Si2": {"Vzz_1e21_V_per_m2": 2.76, "asymmetry": 0.4}}}, "structure": {"cell": {"a": 4.099, "b": 6.405, "c": 13.443}, "sites": [["Y", "4i", 0, 0, 0.3702], ["Zr", "2b", 0, 0.5, 0.5], ["Cu", "8l", 0, 0.1893, 0.168], ["Si", "4g", 0, 0.3056, 0], ["Si", "4j", 0.5, 0, 0.2122]], "relaxed_in": "r²SCAN", "starting_structure": "a calculated one from the Open Quantum Materials Database"}, "ground_state": {"method": "r²SCAN", "program": "dft", "energy_above_hull_meV_per_atom": 38, "magnetic_order": "none"}, "notes_on_the_results": {"notes": ["By Löwdin's projections, Cu's d orbitals hold 9.69 electrons, and dxy + dx²−y² − (dxz + dyz)/2 − dz² is +0.01, with z along the axis of Vzz. These counts move charge from anions to cations, so they compare only between sites with like neighbours, and to about 0.03 electron. A positive imbalance makes Vzz more positive, but uneven p orbitals, which aren't counted, often outweigh it.", "At Y, Zr, Si1 and Si2, a coarser mesh of k-points may change the gradient by up to a quarter, or by 0.04 × 10²¹ V/m² where it is small."]}, "run_times": {"this_property": ["r²SCAN single point with electric field gradients (11 atoms, 1,080 k-points): 16 s on 16 vCPUs (AMD EPYC).", "r²SCAN single point with electric field gradients (11 atoms, 480 k-points): 26 s on 4 vCPUs (AMD EPYC).", "r²SCAN single point (11 atoms, 480 k-points): 40 s on 4 vCPUs (AMD EPYC).", "Together these used 8.7 vCPU-minutes."]}}